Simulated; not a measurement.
{"property": "binding of a point defect to a dislocation", "host": "AlN", "host_structure": "wurtzite", "dislocation": "threading mixed (a+c) dislocation", "burgers_vector": "1/3⟨11-23⟩, 5.87 Å long", "line": "[0001]", "glide_plane": "{1-100}", "form": "a bonding that the learned potential proposed, split or spread over 8 Å", "defect": "interstitial Mg", "series": ["Interstitials at the threading mixed (a+c) dislocation in AlN, by defect", "Interstitial Mg at the dislocations of AlN, by dislocation"], "definition": "The defect's energy in the perfect crystal less that at its best place found at the core, each over the same cell without it, so that a positive value means attraction. The defect is defined by the atoms added and removed, and may take any shape. The main value has the Fermi level at the middle of each method's own gap, and on each side the charge that HSE06 makes stable there, among those found. The cores' own bands keep their filling.", "cell": "A periodic cell of 672 atoms, 10.0 Å long along the line, has two straight dislocations of opposite sign. Each lies 17 Å from the nearest other, and the cell was strained to cancel its mean stress, except along the line. One dislocation takes the defect.", "method": "Plane-wave PAW DFT in our DFT code, at 0 K, with no vibrations or spin–orbit coupling. Every run has a cutoff of 330 eV (the middle of its fade, and below the program's default for many elements) and Gaussian smearing of 0.01 eV. r²SCAN relaxed the structures, at its own lattice. The values in HSE06 and a dielectric-dependent r²SCAN hybrid (23.6% exact exchange, which is 1/ε∞ in r²SCAN) are single points on those. Each supercell's energy follows our DFT code's search for lower electronic states, magnetic ones included. The reference is a perfect supercell of 672 atoms with the same length along the line. Forces are under 0.02 eV/Å, at the k-point (¼, ¼, ¼). Charged cells have Kumagai and Oba's correction, with r²SCAN's static permittivity (a mean of 8.2), and the two cells are aligned by the potential at the atoms farthest from the cores. A charge counts only where our own test finds its carriers bound to the defect, and not spread through the cell or along a core. A carrier that only a hybrid's own relaxation would trap is missed.", "search": "At the core the learned potential PET-MAD made 96 relaxations, from unlike hollows and other places and from random leaps. At each charge of the main search another learned potential relaxed 76 starts. In 304 more in all, the interstitial had changed places with a near atom. DFT relaxed 46 structures: the lowest of those, and at other charges its own lowest and some with a bond opened. The perfect crystal was searched likewise, with 28 in DFT.", "known_errors": "This kind of calculation missed its small check against measurements. In Si, r²SCAN binds neutral O 44% and neutral B 90% more strongly than measured, and neutral Au 53% more weakly, though measurements average over sites. A weaker check of sites, mostly against images of nitride alloys, passed with 9 of 10: in eight cases in GaN, AlN and diamond (four from one experiment) r²SCAN puts the solute on the observed side of the core, as its size alone would, and in GaN it picks the dislocation that gathers more Al, but not the one that gathers more Mg. Binding energies in other hosts, and the charge levels, are unchecked. In 15 repeats, a cell with 1.8 times the atoms changed r²SCAN's binding by 0.025 eV (3%) on average, and by up to 0.08 eV (20%) for a charged dopant in GaAs. In 5, a longer line changed it by 0.016 eV (1%) on average. In 29 random cases, two searches from different seeds, one twice as wide and neither with exchanges of atoms, gave main values within 0.05 eV in 25. For a vacancy and an interstitial in SiC they differed by 0.6 and 0.7 eV (19 and 66%). In 6 cases the energy at some charge differed by over 0.1 eV, so the other charges and the levels are less sure. On 67 bindings in 14 semiconductors, r²SCAN in VASP differed by 0.024 eV (2%) on average, and at most by 0.18 eV (43%), for Cu in InP. That leaves out five in which VASP ended in another spin state, and those in which it gave no value. In 58 tests of r²SCAN, PBEsol and RPBE on small cells, these settings gave forces within 0.5% of those at 600 eV with the default cores.", "doubts": ["Some of these results are doubtful; see the notes after them."], "charge": {"at_the_core": 0, "in_the_perfect_crystal": 2}, "binding_energy_eV": {"r²SCAN": 5.83, "HSE06": 5.32, "dielectric-dependent r²SCAN hybrid": 5.75}, "agreement": "All find attraction. They span 0.51 eV, or 9% of their mean size.", "by_charge": {"+2": {"r²SCAN at the core": "5 N at 2.07–2.41 Å, 0.0 μB", "r²SCAN in the perfect crystal": "6 N + 3 Al at 2.01–2.28 Å, 0.0 μB", "binding_eV": {"r²SCAN": 3.71, "HSE06": 3.61}}, "+1": {"r²SCAN at the core": "5 N at 2.07–2.46 Å, 1.0 μB", "r²SCAN in the perfect crystal": "5 N + 1 Al at 1.99–2.33 Å, 1.0 μB", "binding_eV": {"r²SCAN": 6.83}}, "0": {"r²SCAN at the core": "4 N at 2.09–2.26 Å, 0.0 μB", "r²SCAN in the perfect crystal": "4 N + 1 Al at 1.95–2.39 Å, 0.0 μB", "binding_eV": {"r²SCAN": 9.19, "HSE06": 9.08}}, "−1": {"r²SCAN at the core": "4 N at 2.10–2.25 Å, 1.0 μB", "r²SCAN in the perfect crystal": "5 N at 2.04–2.36 Å, 1.0 μB", "binding_eV": {"r²SCAN": 10.78, "HSE06": 10.67}}, "−2": {"r²SCAN at the core": "4 N at 2.10–2.24 Å, 0.0 μB", "r²SCAN in the perfect crystal": "5 N at 2.05–2.29 Å, 0.0 μB", "binding_eV": {"r²SCAN": 12.65, "HSE06": 12.57}}}, "charge_levels": {"about": "Transitions between the charges that count, in eV above the perfect crystal's valence edge, so with no shallow, hydrogen-like ones. HSE06 has only the charges that r²SCAN makes stable, or nearly so, in or near its gap, at the core or in the crystal. The core's are given only within the window in which the clean core stays neutral, as judged by the clean array's bands and by opening or forming a bond to trap two carriers, with like trials of one. Here it's narrowed by a deeper trap, which separate runs found by relaxing a guest's charged form without the guest.", "r²SCAN": {"crystal's_gap": 4.91, "in_the_perfect_crystal": {"+2/0": 4.13, "0/−1": 4.74, "−1/−2": 4.86}, "window": [0.9, 3.23], "at_the_core": {"+2/+1": 1.28, "+1/0": 1.51, "0/−2": 3.06}, "binding_eV_with_the_Fermi_level_at_the_window's_ends": [3.71, 7.71]}, "HSE06": {"crystal's_gap": 5.59, "in_the_perfect_crystal": {"+2/0": 4.67, "0/−2": 5.35}, "window": [1.35, 3.78], "at_the_core": {"+2/+1": 1.89, "+1/0": 1.98, "0/−2": 3.61}, "binding_eV_with_the_Fermi_level_at_the_window's_ends": [3.61, 7.64]}}, "by_place": {"about": "r²SCAN's binding at each unlike place that it relaxed, with the charge +2 there and in the perfect crystal.", "columns": ["x from the core's middle (Å)", "y", "the clean site's volume (% over the crystal's)", "nearest atoms", "binding (eV)"], "rows": [[-1.9, -3.0, 9.5, "5 N at 2.07–2.41 Å", 3.71], [0.0, -3.9, 10.8, "4 N at 2.07–2.34 Å", 3.59], [-0.5, -2.6, 10.8, "3 N at 1.94–2.00 Å", 3.44], [-0.3, -2.5, 10.7, "3 N + 1 Al at 2.01–2.46 Å", 3.38], [0.4, -4.1, 9.1, "3 N at 1.99–2.02 Å", 3.37], [0.5, -3.9, 9.1, "3 N at 1.94–2.07 Å", 3.26], [0.2, -2.2, 10.5, "4 N + 1 Al at 1.99–2.46 Å", 3.23], [-0.4, -1.9, 6.3, "5 N + 4 Al at 2.16–2.68 Å", 2.93], [0.4, 2.6, -1.7, "4 N at 1.95–2.27 Å", 2.83]]}, "structures_in_r²SCAN": {"about": "Of the main states. Atoms are given in Å from the guest, with z along the line, and at the core y normal to {1-100}. The crystal's nearest neighbours are 1.89 Å apart. An interstitial's clean site is the six nearest atoms of the clean cell. A Löwdin charge depends on its basis, and suits only a comparison of the two places.", "clean_core": {"period_ang": 4.98, "in_4.98_ang_of_line": {"rings_of_3_4_5_or_7_atoms": {"4": 2}, "atoms_without_their_four_usual_neighbours": {"Al bonded to 3 N": 2, "N bonded to 3 Al": 2}}, "shortest_and_longest_bonds_ang": {"Al–N": [1.78, 2.21]}, "least_and_greatest_bond_angle_deg": [82, 145]}, "at_the_core": {"ang_from_the_core's_middle": 3.5, "side": "away from the extra half-plane (stretched)", "clean_site's_Voronoi_volume_percent_over_the_crystal's": 9.5, "electron's_potential_energy_at_the_clean_site_over_the_far_atoms'_eV": -0.15, "nearest_atoms": "4 N at 2.09–2.26 Å", "host_atoms_that_moved_over_0.3_bonds": 8, "Lowdin_charge_e": 1.63, "moment_added_to_the_cell_muB": 0.0, "atoms": ["Mg 0.00 0.00 0.00", "N -1.72 -1.01 -0.62", "N -0.09 -0.06 2.12", "N 2.03 -0.86 0.21", "N -0.51 1.92 -1.07", "Al -0.48 1.81 2.11", "Al 2.35 -0.90 -1.61", "Al -1.72 -1.00 2.41", "Al 0.86 2.97 -0.58", "Al -1.55 -2.77 0.12", "Al -1.75 -0.94 -2.52", "N 0.86 2.86 1.31", "Al 1.72 -2.70 0.63", "Al -3.30 -0.09 -0.19"]}, "in_the_perfect_crystal": {"nearest_atoms": "6 N + 3 Al at 2.01–2.28 Å", "host_atoms_that_moved_over_0.3_bonds": 0, "Lowdin_charge_e": 1.74, "moment_added_to_the_cell_muB": 0.0, "charge_correction_eV": 0.26, "atoms": ["Mg 0.00 0.00 0.00", "N -1.53 -0.88 0.95", "N 1.53 -0.88 0.95", "N 0.00 1.77 0.95", "N -1.51 0.87 -1.45", "N 1.51 0.87 -1.46", "N 0.00 -1.74 -1.46", "Al 0.00 2.02 -1.07", "Al -1.75 -1.01 -1.07", "Al 1.75 -1.01 -1.07", "Al -1.65 0.95 1.67", "Al 1.65 0.95 1.67", "Al 0.00 -1.90 1.67"]}}, "notes_on_the_results": {"doubts": ["Atoms over two bonds from the defect moved by up to 2.1 Å, so the core has shifted or been rebuilt, and the value holds for one defect in each 10 Å of line."]}, "run_times": ["r²SCAN relaxation of the host alone in the dipole's cell, with a search for lower electronic states, in our DFT code (672 atoms): 486 s on 16 vCPUs (AMD EPYC).", "a search of a defect's sites and shapes, with the learned potential PET-MAD, 2 runs (672 atoms): 384 to 713 s each on 16 vCPUs (AMD EPYC).", "r²SCAN relaxation of the defect in the dipole's cell, with a search for lower electronic states, in our DFT code, 46 runs (673 atoms): 23 to 70 s each on one H100.", "relaxations with a learned potential, and not DFT, 19 runs (673 atoms): 11 to 59 s each on one shared H100.", "r²SCAN relaxation of the host after the guest has left, in the dipole's cell, with a search for lower electronic states, in our DFT code, 13 runs (672 atoms): 23 to 44 s each on one H100.", "HSE06 single point of the defect in the dipole's cell, with a search for lower electronic states, in our DFT code, 5 runs (673 atoms): 40 to 57 s each on one H100.", "HSE06 single point of the host alone in the dipole's cell, with a search for lower electronic states, in our DFT code (672 atoms): 36 s on one H200.", "r²SCAN relaxation of carriers that the clean core traps, in the dipole's cell, with a search for lower electronic states, in our DFT code, 10 runs (672 atoms): 602 to 3,922 s each on 16 vCPUs (AMD EPYC, Intel Xeon).", "HSE06 single point of carriers that the clean core traps, in the dipole's cell, with a search for lower electronic states, in our DFT code, 2 runs (672 atoms): 37 to 50 s each on one H200.", "r²SCAN relaxation of the host after the guest has left, in the dipole's cell, with a search for lower electronic states, in our DFT code (672 atoms): 1,086 s on 16 vCPUs (Intel Xeon).", "HSE06 single point of carriers that the clean core traps, in the dipole's cell, with a search for lower electronic states, in our DFT code, 4 runs (672 atoms): 1,436 to 2,015 s each on 32 vCPUs (Intel Xeon).", "dielectric-dependent r²SCAN hybrid single point of the defect in the dipole's cell, with a search for lower electronic states, in our DFT code (673 atoms): 58 s on one H100.", "dielectric-dependent r²SCAN hybrid single point of the host alone in the dipole's cell, with a search for lower electronic states, in our DFT code (672 atoms): 53 s on one H200.", "r²SCAN relaxation of the host alone in the perfect supercell, with a search for lower electronic states, in our DFT code (672 atoms): 371 s on 16 vCPUs (AMD EPYC).", "r²SCAN relaxation of the defect in the perfect supercell, with a search for lower electronic states, in our DFT code, 28 runs (673 atoms): 24 to 61 s each on one H100.", "HSE06 single point of the defect in the perfect supercell, with a search for lower electronic states, in our DFT code, 4 runs (673 atoms): 41 to 42 s each on one H100.", "HSE06 single point of the host alone in the perfect supercell, with a search for lower electronic states, in our DFT code (672 atoms): 45 s on one H200.", "dielectric-dependent r²SCAN hybrid single point of the defect in the perfect supercell, with a search for lower electronic states, in our DFT code (673 atoms): 53 s on one H100.", "dielectric-dependent r²SCAN hybrid single point of the host alone in the perfect supercell, with a search for lower electronic states, in our DFT code (672 atoms): 54 s on one H200."]}